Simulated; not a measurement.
{"formula": "Ta3Fe2", "space_group": "P4/mmm", "property": "relaxed structure and formation energy", "method": {"name": "r²SCAN", "program": "our DFT code", "known_error": "On magnetic metals in our tests, it missed measured formation enthalpies by 0.08 eV per atom and volumes by 2% on average. Its competing phases and elements may have used any of our builds. Put on one zero, their energies agreed within 0.13 meV per atom in nine of ten, but about one magnetic run in fifty ended in another state."}, "notes": ["A learned potential took the relaxation's first steps, and DFT finished it. No distortion of lower symmetry was looked for, except any that an order of spins or orbitals brings, so the crystal may be unstable against one.", "The values with spin–orbit coupling rest on a further run, with no atom moved and the spins started along c. All the others leave it out. In our tests on six compounds, our DFT code and VASP differed by 0.01 eV per atom on average in the coupling's effect on the formation energy.", "The hull is built from a list of measured and predicted phases of these elements, in the same method. Most of those were relaxed by a learned potential and then loosely by DFT, which in a few left the potential's cell as it was.", "In our tests the cohesive energies of 22 transition metals missed by 0.4 eV per atom on average, and a compound carries its elements' errors in proportion.", "The states at the Fermi level are averaged over about 0.1 eV.", "A label such as Ta1 counts that element's sites, in the structure's order.", "The formation energy is relative to bcc Ta and ferromagnetic bcc Fe.", "r²SCAN puts the magnetic metals Cr, Fe and Co too low in energy beside many of their compounds, so one that has been made can seem unstable, most of all where that element is among its competing phases. In our tests, the formation energies of CoSb, Co₂P, Zr₂Co, HfCo₂, FeGe, FeSi and Cr₃Si lay about 0.1 to 0.2 eV per atom above measured ones, but those of Pt's alloys with Cr or Fe (CrPt₃, FePt, FePt₃ and Fe₃Pt) lay about as far below.", "r²SCAN can give a metal moments that are too large, or that the real one lacks, and can choose the wrong order."], "caution": "Some of these results are doubtful; see the notes after them.", "values": {"formation_energy_eV_per_atom": -0.024, "energy_above_hull_meV_per_atom": 54, "cohesive_energy_eV_per_atom": 6.66, "band_gap_eV": 0.0, "states_at_fermi_level_per_eV_per_atom": 0.63, "unenhanced_sommerfeld_coefficient_mJ_per_K2_per_mol_of_atoms": 1.49, "density_g_per_cm3": 14.31, "volume_Å3_per_atom": 15.19, "magnetic_order": "ferromagnetic", "kind_of_order_is_decided_in_this_method": false, "net_moment_μB_per_formula_unit": 1.97, "formation_energy_with_spin_orbit_eV_per_atom": -0.037, "band_gap_with_spin_orbit_eV": 0.0, "states_at_fermi_level_with_spin_orbit_per_eV_per_atom": 0.64, "dimensions_of_bonding": 3, "is_polar": false, "nearest_neighbours_Å": {"Ta–Fe": 2.65, "Ta–Ta": 2.87}, "neighbours": {"Ta1": "8 Fe at 2.67 Å and 6 Ta (2 at 3.04 and 4 at 3.09 Å)", "Ta2": "12 Ta (8 at 2.87 and 4 at 3.09 Å)", "Ta3": "8 Fe (4 at 2.65 and 4 at 2.68 Å) and 6 Ta (1 at 3.04, 1 at 3.06 and 4 at 3.09 Å)", "Ta4": "4 Fe at 2.65 Å and 9 Ta (4 at 2.87, 1 at 3.06 and 4 at 3.09 Å)", "Fe1": "8 Ta (4 at 2.65 and 4 at 2.67 Å) and 6 Fe (1 at 3.06, 1 at 3.07 and 4 at 3.09 Å)", "Fe2": "8 Ta (4 at 2.65 and 4 at 2.68 Å) and 5 Fe (1 at 3.07 and 4 at 3.09 Å)"}, "lowest_mixture_of_other_formulas": [{"formula": "Ta7Fe6", "space_group": "R-3m", "share_of_atoms": 0.867, "formation_energy_eV_per_atom": -0.089, "structure_is_from": "the Materials Project"}, {"formula": "Ta", "space_group": "P-42_1m", "share_of_atoms": 0.133, "formation_energy_eV_per_atom": -0.01, "lies_below_the_elements_reference": true, "structure_is_from": "the Materials Project"}], "energy_above_that_mixture_meV_per_atom": 54}, "structure": {"cell": {"a": 3.087, "c": 15.936}, "sites": [["Ta", "1a", 0, 0, 0], ["Ta", "1d", 0.5, 0.5, 0.5], ["Ta", "2g", 0, 0, 0.1906], ["Ta", "2g", 0, 0, 0.3828], ["Fe", "2h", 0.5, 0.5, 0.096], ["Fe", "2h", 0.5, 0.5, 0.2887]], "relaxed_in": "r²SCAN", "before_relaxation": {"source": "a calculated one from the Alexandria database", "space_group": "P4/mmm", "cell": {"a": 3.092, "c": 15.939}, "sites": [["Ta", "1a", 0, 0, 0], ["Ta", "1d", 0.5, 0.5, 0.5], ["Ta", "2g", 0, 0, 0.1903], ["Ta", "2g", 0, 0, 0.3828], ["Fe", "2h", 0.5, 0.5, 0.0967], ["Fe", "2h", 0.5, 0.5, 0.2879]]}}, "notes_on_the_results": {"notes": ["Learned potentials relaxed some other structures of this formula and put them higher, and DFT didn't calculate them, so one may still be lower. The nearest is in space group Cmm2, and is estimated to lie about 45 meV per atom higher.", "The relaxed crystal is itself among the listed phases, one built by analogy with a form of Ta₃Ru₂.", "The magnetic order is undecided, since the lowest states are too close to rank with confidence."]}, "run_times": {"relaxation_and_ground_state": ["The learned potential PET-OMat, first guess at the structure, which DFT may not use (10 atoms): 11 s on 4 vCPUs (AMD EPYC).", "Our DFT code, r²SCAN single point, 3 runs (10 atoms, spin-polarised): from 20 s (64 k-points) to 48 s (324 k-points, light settings) on 4 vCPUs (AMD EPYC), summing to 1.8 min.", "Our DFT code, r²SCAN relaxation, 5 runs (spin-polarised): from 18 s (10 atoms, 576 k-points, 4 steps) to 63 s (40 atoms, 72 k-points, 6 steps) on 16 vCPUs (AMD EPYC), summing to 3.0 min.", "Our DFT code, r²SCAN single point, 14 runs (10 atoms): from 10 s (324 k-points, light settings) to 44 s (576 k-points, spin-polarised) on 4 vCPUs (AMD EPYC), summing to 5.1 min.", "Our DFT code, r²SCAN single point, 26 runs (spin-polarised): from 10 s (20 atoms, 200 k-points, light settings) to 86 s (40 atoms, 144 k-points) on 16 vCPUs, summing to 9.7 min.", "Our DFT code, r²SCAN single point with band energies (10 atoms, 576 k-points, bands at 162 k-points, spin-polarised): 21 s on 16 vCPUs (AMD EPYC).", "Our DFT code, r²SCAN single point with density of states (10 atoms, 162 k-points, 1,296-point k-mesh for the density of states, spin-polarised): 13 s on 16 vCPUs (AMD EPYC).", "Our DFT code, r²SCAN+SOC single point with density of states (10 atoms, 162 k-points, 1,296-point k-mesh for the density of states): 37 s on 16 vCPUs (AMD EPYC).", "Together these used 4.2 vCPU-hours."]}}